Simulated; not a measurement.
{"formula": "Ca6N3Br2Cl", "space_group": "P-3m1", "property": "orbital make-up of the electronic states", "method": {"name": "r²SCAN, with Löwdin's projections of the states", "program": "our DFT code", "known_error": "In our tests on 61 crystals, our DFT code and VASP agreed within 0.05 eV on a centre and 1 point on a share nine times in ten, but another choice of orbitals often changes a share by 10 to 60% of itself, and typically moves a centre by 0.1 eV, or by 0.3 for an early metal's d and 0.7 for a metal's p."}, "notes": ["Our DFT code projects the states on free atoms' orbitals, made orthogonal by Löwdin's method, and our own script averages over energy, so counts and shares are approximate.", "A shell's centre is the mean energy of the middle 80% of its filled states, over all its element's atoms, and its marks are the means around their 10% and 90% points. Its count includes its share of the bonds, so a formally empty shell has one too.", "What a shell has below the lowest energy that is counted, as in the 2s bands of N, O and F, is left out, so its count can be short.", "Energies are from the valence-band top, and states are counted down to −12 eV. A shell may have gaps between its marks, so its centre is a mean and needn't be a level. Weight in a distant band can pull a mark far out, and the centre too.", "The shares of the highest filled and the lowest empty state are means over any states that are degenerate with them. Those within 0.3 eV can differ, since a flatter band nearby can outweigh that state.", "The rest of the states lies in shells that aren't named, such as most elements' outer s, or in no orbital, as between the atoms. Most metals' empty p shells aren't projected on, so their neighbours' counts and shares take in part of that weight.", "The empty d shell of Ca is projected on for the shares, and not for the counts.", "The d shell of Ca is wide enough to take in part of the neighbours' states, so its weight in the filled states can be too high.", "These states are calculated without spin–orbit coupling, which would split Br 4p.", "The remaining notes are on the crystal's structure and ground state.", "The gap in r²SCAN is typically 20 to 30% too narrow, by our tests."], "structure": {"cell": {"a": 3.684, "c": 20.294}, "sites": [["Ca", "2c", 0, 0, 0.2789], ["Ca", "2d", "1/3", "2/3", 0.0599], ["Ca", "2d", "1/3", "2/3", 0.6012], ["N", "1a", 0, 0, 0], ["N", "2d", "1/3", "2/3", 0.3389], ["Br", "2d", "1/3", "2/3", 0.8306], ["Cl", "1b", 0, 0, 0.5]], "relaxed_in": "r²SCAN", "starting_structure": "a calculated one from the Materials Project"}, "values": {"filled_shells": {"N 2p": {"electrons_per_atom": 4.9, "centre_eV": -0.38, "lower_mark_eV": -1.0, "upper_mark_eV": -0.1}, "Br 4p": {"electrons_per_atom": 5.7, "centre_eV": -3.91, "lower_mark_eV": -4.9, "upper_mark_eV": -2.7}, "Cl 3p": {"electrons_per_atom": 5.8, "centre_eV": -4.7, "lower_mark_eV": -5.4, "upper_mark_eV": -3.9}}, "shares_within_0.3_eV_of_the_valence_band_top_percent": {"N 2p": 76, "Ca 3d": 20, "the rest": 4}, "shares_within_0.3_eV_of_the_conduction_band_bottom_percent": {"Ca 3d": 92, "N 2p": 1, "the rest": 7}, "shares_of_the_highest_filled_state_percent": {"N 2p": 78, "Ca 3d": 19, "Br 4p": 1, "the rest": 2}, "shares_of_the_lowest_empty_state_percent": {"Ca 3d": 93, "the rest": 7}}, "ground_state": {"method": "r²SCAN", "program": "our DFT code", "energy_above_hull_meV_per_atom": 1, "magnetic_order": "none"}, "run_times": {"this_property": ["Our DFT code, r²SCAN single point with density of states, 2 runs (12 atoms, 192 k-points, 867-point k-mesh for the density of states): 10 to 16 s each on 16 vCPUs (Intel Xeon).", "Of these, the runs added for the analysis of the shells (methods run: r²SCAN) used 2.7 vCPU-minutes.", "Of these, the runs added for the analysis of the band edges (methods run: r²SCAN) used 4.3 vCPU-minutes.", "A calculation may also rest on runs that weren't added for it."]}}